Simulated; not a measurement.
{"formula": "CaGa", "space_group": "Cmcm", "property": "vacancy", "of": {"defect": "Ca vacancy", "charge": 0}, "method": {"name": "r²SCAN supercell, relaxed in a fixed cell", "program": "dft", "known_error": "In 25 pure metals the vacancy's energy was 0.3 eV from the measured one on average and up to 1.1 eV off; no alloy or metallic compound was checked, and of magnetic compounds only two oxides, whose O vacancies were 0.3 and 0.9 eV too high."}, "notes": ["It is in a supercell of 48 atoms that repeats every 11.5 Å.", "Its cell was run without spin, so no moment was looked for.", "In the compound the chemical potential of Ca is at most its element's, and wherever it is lower, the vacancy costs less by as much."], "caution": "Some of these results are doubtful; see the notes after them.", "values": {"formation_energy_with_its_atom_put_in_its_element_eV": 2.23, "the_same_with_no_atom_moved_eV": 2.5, "element_as": "fcc Ca (space group Fm-3m)", "change_of_net_moment_muB": null}, "structure": {"cell": {"a": 4.11, "b": 11.474, "c": 4.366}, "sites": [["Ca", "4c", 0, 0.1455, 0.25], ["Ga", "4c", 0, 0.4335, 0.25]], "relaxed_in": "r²SCAN", "starting_structure": "a calculated one from the Materials Project"}, "ground_state": {"method": "r²SCAN", "program": "dft", "energy_above_hull_meV_per_atom": 0, "magnetic_order": "none"}, "notes_on_the_results": {"notes": ["Relaxing moves the nearest atoms: 7 Ga by between 0.48 Å inwards and 0.11 Å outwards. The distances that shorten by 0.4 Å or more, to under 3.6 Å, are 1 Ga–Ga from 4.11 to 2.88 Å and 2 Ga–Ga from 4.11 to 3.12 Å.", "One Ca lies 8.4 Å away, about as far as the supercell reaches, yet its bond to one Ga, which is 5.3 Å from the defect, goes from 3.18 to 3.32 Å. So the distortion may be that of the defect and its copies together, and a lone one's may differ. A learned potential (PET-OMat) gave DFT its first guess, and found no other low minimum by pushing the atoms around this vacancy. From the undistorted crystal, DFT reached the same energy.", "The remaining notes are on the crystal's structure and ground state.", "Learned potentials relaxed some other structures of this formula and put them higher, and DFT didn't calculate them, so one may still be lower."]}, "run_times": {"this_property": ["The learned potential PET-OMat, relaxations of a supercell with a vacancy (47 atoms, 1 defect position): 37 s on 16 vCPUs (AMD EPYC).", "r²SCAN relaxation in a fixed cell, 3 runs (16 k-points): from 25 s (47 atoms, 4 steps) to 37 s (47 atoms, 7 steps) on 16 vCPUs (AMD EPYC), summing to 94 s.", "r²SCAN single point, 2 runs (4 atoms): 6 s (192 k-points) and 18 s (1,500 k-points) on 4 vCPUs (AMD EPYC).", "r²SCAN single point, 2 runs (47 atoms): 19 s (16 k-points) and 1.9 min (5×5×5 k-mesh) on 16 vCPUs (AMD EPYC).", "Together these used 71 vCPU-minutes.", "Its runs, timed or not, include those on the perfect crystal, but not any shared ones behind its element's energy."]}}